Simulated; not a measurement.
{"property": "XPS core-level shifts at a defect", "host": "monoclinic ZrO₂", "formula": "ZrO2", "space_group": "P2_1/c", "defect": "a vacancy of Zr next to an interstitial H", "symbol": "v_Zr–H_i(-3)", "charge": -3, "series": ["Core-level shifts of the host's atoms around an interstitial guest next to a vacancy of Zr in monoclinic ZrO₂"], "method": "Every value is calculated by DFT, and not measured, in the plane-wave PAW program VASP 6.6.1. The cell has 144 sites, on a lattice from r²SCAN in our DFT code, with one mean-value k-point, a cutoff of 410 eV and the PAW files H, O and Zr_sv. The start is the lowest state of this charge in an earlier search of many sites, shapes and spins, in r²SCAN and HSE06. Its relaxation is in the meta-GGA r²SCAN, as a closed shell. That state's bonds, charges and core levels are used to choose at most three atoms, within 5.5 Å of the defect. On that structure, r²SCAN, the screened hybrid HSE06 and the GGA PBEsol give each one's binding energy as the difference of two total energies (ΔSCF), without and with a whole core hole. Its electron leaves the cell, the valence electrons relax, and the atoms and the other core electrons are held. The hole has no spin, and there is no spin–orbit coupling. Such an energy holds a constant of the PAW file, so only its shift is given, from a reference in the same supercell. Our own code aligns each cell with the perfect one by its far atoms' core levels, and takes out the potential of a charged defect's images, as Kumagai and Oba's point charges (Phys. Rev. B 89, 195205) in the crystal's calculated static permittivity. Bader charges are from critic2, with the smooth valence density summed in the whole density's basins, so they can differ from all-electron ones. The warm-ups start from neutral atoms' density, which in a charged cell draws a harmless warning from VASP's mixer (BRMIX).", "definitions": "A positive shift is to a higher binding energy. It's that between two peaks of one sample, with one Fermi level, in the limit of few defects. A defect that moves the Fermi level also moves all the peaks together, which isn't counted. A charged defect's own potential is counted, with no screening by free carriers or by a nearby defect of the other sign. The initial-state part is from the Kohn–Sham core level in the ground state, and the screening part is the rest, which is negative where the electrons screen the hole better than at the reference. The final state is the one that an SCF with a closed shell reached, and there are no satellites, widths or intensities. Few atoms lie beside a dilute defect, so a shift doesn't show that its peak could be seen. A small v is a vacancy.", "lab_check": "This method missed its lab check, whose mark was a mean miss of 25%. On 36 shifts of a host's atom with one or two known bonds changed, r²SCAN's mean miss was 0.63 eV, or 56% of the measured shifts' mean size (59% in HSE06 and 52% in PBEsol). Of the 34 that were measured at 0.3 eV or more, it gave 33 the right sign and 1 almost no shift, but it gave the smaller shift of Si–H in silicon the wrong sign. All are lines of O, C, Si, Ge or As, so no metal's line was checked, and none was measured at a lone defect in a bulk crystal. They are of the same bond at a surface, at an interface or in a film, where its strain, screening and charge differ. Our shift was too large in 13 of the 14 where our defect was charged (mostly O–H), and too small in 15 of the 22 where it was neutral. On 6 shifts between two forms of a guest, mostly in heavily doped or implanted samples, r²SCAN's mean miss was 2.55 eV (89%), with every sign right. Most of that miss is from two shifts in SiO₂ between forms of opposite charge, which it made about 2.5 times too large.", "known_error": "In our tests in r²SCAN, a cell about twice as large moved 35 shifts at 16 charged defects by a mean 0.02 eV (1.5% of their mean size) and at most 0.08, and 12 shifts at 6 neutral ones by a mean 0.04 eV (6%) and at most 0.15, at a deep defect in silicon. A cutoff of 600 eV with harder PAW files for the light elements moved 20 shifts by a mean 0.01 eV (0.7%). Like atoms' core levels in the perfect cells differ by up to 0.04 eV, and mostly by under 0.01, so a shift of under 0.1 eV means little. Searching 61 defects again, with three times the random moves, found a lower state at 7 of their 183 stable charges (4%).", "notes": ["H has no core level."], "lines": [{"line": "O 1s", "atom": "O2", "which": "an O that is bonded to H, and is on or near a site of its own, 1.0 Å from the nearest part of the defect", "neighbours_in_r²SCAN": "1 H at 0.99 Å and 2 Zr at 2.09 to 2.18 Å", "Bader_charge_in_r²SCAN_e": -1.35, "against": "the line of O on the same kind of site in the perfect crystal", "shift_eV": {"r²SCAN": 0.62, "HSE06": 0.59, "PBEsol": 0.51}, "shift_from_the_mean_line_of_all_its_sites_eV": {"r²SCAN": 0.39, "HSE06": 0.34, "PBEsol": 0.28}, "agreement_between_methods": "The three methods agree on the sign. They span 0.11 eV, or 19% of their mean size.", "parts_in_r²SCAN_eV": {"initial_state": -0.11, "screening": 0.73}, "alignment_and_images_included_in_r²SCAN_eV": -0.64, "reference_sites_in_r²SCAN": [{"share": 0.5, "neighbours": "4 Zr at 2.15 to 2.27 Å", "Bader_charge_e": -1.36, "shift_from_the_mean_eV": 0.22}, {"is_this_atom's": true, "share": 0.5, "neighbours": "3 Zr at 2.05 to 2.16 Å", "Bader_charge_e": -1.3, "shift_from_the_mean_eV": -0.22}]}, {"line": "O 1s", "atom": "O6", "which": "of the O at and around the defect, the one with the largest initial-state shift, which is on or near a site of its own, 2.4 Å from the nearest part of the defect", "neighbours_in_r²SCAN": "3 Zr at 2.04 to 2.17 Å", "Bader_charge_in_r²SCAN_e": -1.3, "against": "the line of O on the same kind of site in the perfect crystal", "shift_eV": {"r²SCAN": -1.21, "HSE06": -1.29, "PBEsol": -1.17}, "shift_from_the_mean_line_of_all_its_sites_eV": {"r²SCAN": -0.98, "HSE06": -1.04, "PBEsol": -0.95}, "agreement_between_methods": "The three methods agree on the sign. They span 0.12 eV, or 10% of their mean size.", "parts_in_r²SCAN_eV": {"initial_state": -1.17, "screening": -0.04}, "alignment_and_images_included_in_r²SCAN_eV": -0.63, "reference_sites_in_r²SCAN": [{"is_this_atom's": true, "share": 0.5, "neighbours": "4 Zr at 2.15 to 2.27 Å", "Bader_charge_e": -1.36, "shift_from_the_mean_eV": 0.22}, {"share": 0.5, "neighbours": "3 Zr at 2.05 to 2.16 Å", "Bader_charge_e": -1.3, "shift_from_the_mean_eV": -0.22}]}, {"line": "Zr 3d", "atom": "Zr12", "which": "of the Zr at and around the defect, the one with the largest initial-state shift, which is on or near a site of its own, 3.0 Å from the nearest part of the defect", "neighbours_in_r²SCAN": "7 O at 1.95 to 2.38 Å", "Bader_charge_in_r²SCAN_e": 2.63, "against": "the line of Zr in the perfect crystal", "shift_eV": {"r²SCAN": -0.84, "HSE06": -0.88, "PBEsol": -0.81}, "agreement_between_methods": "The three methods agree on the sign. They span 0.07 eV, or 8% of their mean size.", "parts_in_r²SCAN_eV": {"initial_state": -0.84, "screening": 0.0}, "alignment_and_images_included_in_r²SCAN_eV": -0.62, "reference_sites_in_r²SCAN": [{"neighbours": "7 O at 2.05 to 2.27 Å", "Bader_charge_e": 2.66}]}], "structure_in_r²SCAN": {"shape": "One H lies between the sites, with 1 O at 0.99 Å. A 7-fold site of Zr is empty, 1.32 Å from the H.", "largest_force_eV_per_Å": 0.03, "triplet_above_the_closed_shell_at_this_structure_and_k_point_eV": 4.22, "nearest_and_most_shifted_atoms": {"columns": "atom, x, y and z (Å from the defect's middle), Bader charge (e), and initial-state shift (eV; O 1s and Zr 3d) from its own site in the perfect crystal, or for one of the defect's own atoms from its reference", "rows": ["H1 -0.565 -0.288 0.181 +0.69 –", "O2 -0.656 -1.206 0.528 -1.35 -0.11", "O3 -1.311 1.307 -0.426 -1.24 -1.06", "O4 -0.215 -0.430 -2.275 -1.23 -1.07", "O5 1.312 1.885 1.371 -1.28 -1.10", "O6 2.333 -0.948 -1.319 -1.30 -1.17", "O7 1.796 1.982 -1.466 -1.28 -0.96", "O8 1.815 -0.880 1.603 -1.30 -1.00", "Zr9 -2.383 -2.350 0.232 +2.65 -0.40", "Zr10 0.175 -1.841 2.437 +2.65 -0.46", "O11 -3.037 -0.864 -1.163 -1.36 -0.40", "Zr12 -1.801 0.711 -2.312 +2.63 -0.84", "O13 -1.070 -0.379 3.181 -1.31 -0.41", "O14 -3.448 -0.764 1.472 -1.36 -0.36", "Zr15 2.734 -2.231 0.216 +2.66 -0.61", "Zr16 2.755 2.841 0.239 +2.65 -0.63", "Zr17 1.016 -1.849 -2.788 +2.62 -0.83"]}, "primitive_cell_Å": ["5.1534 0.0000 -0.0098", "0.0000 5.2249 0.0000", "-0.8617 0.0000 5.2606"], "supercell_matrix": [[-1, -2, -1], [1, -2, 1], [-2, 1, 1]], "nearest_image_Å": 12.5}, "run_times": ["r²SCAN relaxation in VASP, with core levels and a triplet's single point (144 atoms): 1,069 s on 16 vCPUs (Intel Xeon).", "r²SCAN relaxation of the perfect cell in VASP, with core levels and Bader charges (144 atoms): 405 s on 16 vCPUs (AMD EPYC).", "r²SCAN single point in VASP, and its Bader charges in critic2, 2 runs (144 atoms): 221 to 312 s each on 16 vCPUs (AMD EPYC, Intel Xeon).", "r²SCAN single points without a core hole and with each, in VASP, from a semilocal warm-up, 3 runs (144 atoms): 577 to 1,467 s each on 16 vCPUs (AMD EPYC).", "HSE06 single point without a core hole, in VASP, from a semilocal warm-up, 2 runs (144 atoms): 1,308 to 1,351 s each on 16 vCPUs (AMD EPYC).", "HSE06 single point with a core hole, in VASP, from a semilocal warm-up, 6 runs (144 atoms): 662 to 1,487 s each on 16 vCPUs (AMD EPYC, Intel Xeon).", "PBEsol single points without a core hole and with each, in VASP, from a semilocal warm-up, 3 runs (144 atoms): 239 to 523 s each on 16 vCPUs (AMD EPYC).", "PBEsol single point without a core hole, in VASP, from a semilocal warm-up (144 atoms): 140 s on 16 vCPUs (AMD EPYC)."]}